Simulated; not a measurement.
{"formula": "Ba2Cu3As4", "space_group": "Ibam", "property": "electric field gradients and quadrupole couplings", "method": {"name": "r²SCAN", "program": "dft", "known_error": "In our tests on 74 crystals, 83 quadrupole couplings of various elements lay typically 10% from the measured ones, and within 25% four times in five, though small ones can be far off."}, "notes": ["The gradients are for atoms at rest. Vzz is the tensor's principal value of largest size. A coupling is the size of eQVzz/h, for the isotope's tabulated quadrupole moment Q (Stone, IAEA, INDC(NDS)-0833, 2021). A site's number counts its element's sites in the structure's order."], "caution": "Some of these results are doubtful; see the notes after them.", "structure": {"cell": {"a": 9.872, "b": 12.673, "c": 6.389}, "sites": [["Ba", "8j", 0.2087, 0.3872, 0], ["Cu", "4a", 0, 0, 0.25], ["Cu", "8g", 0, 0.2233, 0.25], ["As", "8j", 0.1231, 0.6569, 0], ["As", "8j", 0.1265, 0.1187, 0]], "relaxed_in": "r²SCAN", "starting_structure": "a guess, made by putting other elements into another crystal's structure, and relaxing or resizing it with learned potentials"}, "values": {"sites": {"Ba": {"Vzz_1e21_V_per_m2": -2.59, "asymmetry": 0.71, "isotope": "137Ba", "quadrupole_coupling_size_MHz": 14.8, "highest_NQR_line_MHz": 8.0}, "Cu1": {"Vzz_1e21_V_per_m2": -1.31, "asymmetry": 0.21, "Vzz_axis": "along b", "isotope": "63Cu", "quadrupole_coupling_size_MHz": 6.98, "highest_NQR_line_MHz": 3.52}, "Cu2": {"Vzz_1e21_V_per_m2": -0.25, "asymmetry": 0.95, "Vzz_axis": "at 89° to its shortest bond (to As)", "isotope": "63Cu", "quadrupole_coupling_size_MHz": 1.34, "highest_NQR_line_MHz": 0.765}, "As1": {"Vzz_1e21_V_per_m2": 25.3, "asymmetry": 0.17, "isotope": "75As", "quadrupole_coupling_size_MHz": 190, "highest_NQR_line_MHz": 95.6}, "As2": {"Vzz_1e21_V_per_m2": 17.9, "asymmetry": 0.23, "isotope": "75As", "quadrupole_coupling_size_MHz": 135, "highest_NQR_line_MHz": 68.1}}}, "ground_state": {"method": "r²SCAN", "program": "dft", "energy_above_hull_meV_per_atom": 0, "magnetic_order": "none"}, "notes_on_the_results": {"notes": ["By Löwdin's projections, Cu1's d orbitals hold 9.76 electrons, and dxy + dx²−y² − (dxz + dyz)/2 − dz² is −0.01, with z along the axis of Vzz; Cu2's d orbitals hold 9.73 electrons, and dxy + dx²−y² − (dxz + dyz)/2 − dz² is −0.03, with z along the axis of Vzz. These counts move charge from anions to cations, so they compare only between sites with like neighbours, and to about 0.03 electron. A positive imbalance makes Vzz more positive, but uneven p orbitals, which aren't counted, often outweigh it.", "At Ba, As1 and As2, a coarser mesh of k-points may change the gradient by up to a quarter, or by 0.04 × 10²¹ V/m² where it is small.", "Where the asymmetry is near 1, Vzz's sign and axis say little."]}, "run_times": {"this_property": ["r²SCAN single point with electric field gradients, 2 runs (18 atoms): 30 s (256 k-points) and 40 s (540 k-points) on 16 vCPUs.", "r²SCAN single point (18 atoms, 256 k-points): 29 s on 16 vCPUs (AMD EPYC).", "Together these used 26 vCPU-minutes."]}}